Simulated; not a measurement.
{"formula": "Hg2TeO3", "space_group": "Pma2", "property": "Seebeck coefficient against doping and temperature", "of": {"carriers": "electrons"}, "method": {"name": "Boltzmann equation at a constant relaxation time, on r²SCAN's bands with spin–orbit coupling and without rVV10", "program": "The DFT code and BoltzTraP2 26.3.1", "known_error": "In our only tests with gaps over 1 eV in r²SCAN, on three oxides and TiCoSb, whose gaps reach 2.2 eV, it fell short of all 14 measured coefficients, typically by a third. Our checks add no k-points between the lines that a note describes, so a value can occasionally be off by several times what they show, above all where many bands cross near an edge, as in a supercell."}, "notes": ["Each mass is that of one parabolic band with as many electrons and the same conductivity or Seebeck coefficient.", "The values without an axis are for grains of all orientations side by side.", "While one sign of carrier conducts, the coefficient depends on how the relaxation time changes with energy, and not on its length. The second set of values has scattering in proportion to the density of states, which in doped crystals missed measurements by more, nearly always falling short, and sometimes had the wrong sign.", "Doping only moves the Fermi level in the static crystal's bands, which is crude at 10²¹ per cm³. Phonon drag and polarons are left out, and whether the crystal can be so doped or so heated isn't calculated.", "The remaining notes are on the crystal's structure and ground state.", "The gap in r²SCAN+rVV10 is typically 20 to 30% too narrow, by our tests."], "values": {"net_doping_per_cm3": [1e+18, 1e+19, 1e+20, 1e+21], "seebeck_coefficient_microvolt_per_K": {"300 K": [-439, -246, -94, -59], "600 K": [-554, -359, -189, -102], "900 K": [-646, -450, -268, -136]}, "seebeck_coefficient_with_scattering_by_density_of_states_microvolt_per_K": {"300 K": [-391, -200, -49, -1], "600 K": [-475, -279, -98, -10], "900 K": [-536, -339, -151, -34]}, "seebeck_coefficient_by_axis_microvolt_per_K": {"a": {"300 K": [-436, -243, -86, -51], "600 K": [-538, -342, -167, -87], "900 K": [-620, -424, -241, -122]}, "b": {"300 K": [-441, -248, -94, -58], "600 K": [-553, -357, -186, -95], "900 K": [-639, -442, -259, -122]}, "c": {"300 K": [-439, -246, -99, -62], "600 K": [-564, -370, -203, -113], "900 K": [-665, -468, -286, -151]}}, "conductivity_over_relaxation_time_1e18_per_ohm_m_s": {"300 K": [0.043, 0.43, 4.1, 29], "600 K": [0.04, 0.4, 3.8, 28], "900 K": [0.035, 0.35, 3.4, 27]}, "conductivity_over_relaxation_time_by_axis_1e18_per_ohm_m_s": {"a": {"300 K": [0.029, 0.29, 2.7, 14], "600 K": [0.025, 0.25, 2.3, 13], "900 K": [0.02, 0.2, 1.8, 12]}, "b": {"300 K": [0.05, 0.5, 4.8, 34], "600 K": [0.046, 0.46, 4.4, 32], "900 K": [0.04, 0.4, 3.8, 29]}, "c": {"300 K": [0.05, 0.5, 4.8, 41], "600 K": [0.048, 0.48, 4.7, 41], "900 K": [0.045, 0.45, 4.4, 40]}}, "fermi_level_above_the_conduction_band_bottom_eV": {"300 K": [-0.07, 0.0, 0.11, 0.32], "600 K": [-0.19, -0.07, 0.08, 0.3], "900 K": [-0.36, -0.18, 0.02, 0.27]}, "conductivity_mass_in_electron_masses": {"300 K": [0.65, 0.66, 0.69, 0.96], "600 K": [0.71, 0.71, 0.74, 0.99], "900 K": [0.8, 0.81, 0.84, 1.0]}, "seebeck_mass_in_electron_masses": {"300 K": [0.65, 0.66, 0.72, 2.0], "600 K": [0.8, 0.81, 0.94, 1.9], "900 K": [1.1, 1.1, 1.2, 1.8]}, "highest_power_factor_over_relaxation_time_1e10_W_per_m_K2_s": {"300 K": 10, "600 K": 30, "900 K": 50}, "doping_at_that_power_factor_per_cm3": {"300 K": 1e+21, "600 K": 1e+21, "900 K": 1e+21}, "seebeck_coefficient_at_that_power_factor_microvolt_per_K": {"300 K": -59, "600 K": -102, "900 K": -136}, "with_a_coefficient_of_at_least_100_microvolt_per_K": {"highest_power_factor_over_relaxation_time_1e10_W_per_m_K2_s": {"300 K": 3.6}, "doping_at_that_power_factor_per_cm3": {"300 K": 9e+19}, "seebeck_coefficient_at_that_power_factor_microvolt_per_K": {"300 K": -101}}, "gap_of_these_bands_eV": 2.25}, "structure": {"cell": {"a": 11.258, "b": 5.841, "c": 3.546}, "sites": [["Hg", "4d", 0.0605, 0.1849, 0], ["Te", "2c", 0.25, 0.5612, 0.4166], ["O", "2c", 0.25, 0.2491, 0.5208], ["O", "4d", 0.1244, 0.5339, 0.053]], "relaxed_in": "r²SCAN+rVV10", "starting_structure": "a calculated one from the Materials Project"}, "ground_state": {"method": "r²SCAN+rVV10", "program": "dft", "energy_above_hull_meV_per_atom": 46, "magnetic_order": "none"}, "notes_on_the_results": {"notes": ["The bands have a gap of 2.25 eV, against a gap of 2.29 eV without spin–orbit coupling.", "Within 0.3 eV of their bottom, the conduction bands have minima at the zone-boundary point k = (0, 0.5, 0) (one valley), at the zone-boundary point k = (0, 0.5, 0.5) (one valley, 0.18 eV higher), at a point near k = (0.36, 0.5, 0) (2 valleys, in one spin–orbit branch, 0.28 eV higher) and at the zone-boundary point k = (0, 0.5, 0) (one valley, in one spin–orbit branch, 0.28 eV higher). Here k is in the reciprocal axes of the conventional cell. Valleys with a barrier of under 15 meV between them count as one. Where the coupling parts the spins, a valley that is named for a point may lie beside it. Where two bands cross, the interpolation can make the crossing look like a valley.", "The sums count the calculated bands' states within 1.2 eV of the band edges, with BoltzTraP2's limit on the Fermi function's argument (fd._FD_XMAX) set to 60. For the second set, our script finds the mean squared velocity at each energy in bins of 0.005 meV, on up to eight randomly shifted k-meshes.", "BoltzTraP2 interpolated the bands from 909 k-points that symmetry leaves distinct, and misses further points near the edges by about 1 meV. The crystal's lattice planes lie up to 11.3 Å apart, so each k-point near a band edge was put on a line of 16 across the zone, at right angles to those planes. As a check, the sums were repeated with lines of half as many, and with a Fourier series that is smoother from one line to the next, each time with other random shifts. That changes the given tables of Seebeck coefficients and conductivities by 2% or less, with a coefficient's size taken as at least 86 μV/K and at most 500.", "The highest power factor is sought among the dopings of 10¹⁷ to 10²¹ per cm³ that give the coefficient the carriers' own sign, and leave the Fermi level within 0.5 eV of the gap. At 300, 600 and 900 K it is still rising at one of those limits. At 300 K its coefficient is under 100 μV/K in size, so the carriers' own conduction of heat would leave a poor thermoelectric.", "The remaining notes are on the crystal's structure and ground state.", "The crystal lies 46 meV per atom above another structure of this formula, one built by analogy with a form of Hg₂SeO₃, in space group Ibam."]}, "run_times": {"this_property": ["r²SCAN single point, 2 runs (12 atoms): 13 s (48 k-points) and 22 s (160 k-points) on 4 vCPUs (AMD EPYC).", "r²SCAN single point with band energies (12 atoms, 48 k-points, bands at 84 k-points): 14 s on 16 vCPUs (AMD EPYC).", "r²SCAN single point with band energies (12 atoms, 48 k-points, bands at 22 k-points): 15 s on 4 vCPUs (AMD EPYC).", "r²SCAN+SOC single point with band energies, 3 runs (12 atoms, 48 k-points): from 22 s (bands at 42 k-points) to 51 s (bands at 113 k-points) on 16 vCPUs (AMD EPYC), summing to 2.0 min.", "r²SCAN+SOC single point with band energies, 3 runs (12 atoms, 48 k-points, bands at 221 k-points): 3.0 to 5.7 min each on 16 vCPUs (Intel Xeon), summing to 13 min.", "BoltzTraP2, band interpolation and Boltzmann transport, 3 runs (12 atoms, 20 bands): from 32 s (482 irreducible k-points) to 46 s (909 irreducible k-points) on 4 vCPUs (AMD EPYC), summing to 1.9 min.", "BoltzTraP2, band interpolation and search for valleys (12 atoms, 20 bands, 252 irreducible k-points): 3 s on 4 vCPUs (AMD EPYC).", "Together these used 4.2 vCPU-hours."]}}